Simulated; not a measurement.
{"formula": "CsInI4", "space_group": "P2_1/c", "property": "spin–orbit splittings at the band edges", "method": {"name": "r²SCAN with spin–orbit coupling", "program": "dft", "known_error": "In our tests on 11 semiconductors with no atom heavier than tellurium, r²SCAN's split-off energies were typically 5% under the measured ones (in Carrier and Wei, arXiv:cond-mat/0403409), while its gaps are usually too narrow, and its spin splittings have had only one test against measurement (Sakano et al., arXiv:1205.3005)."}, "notes": ["The bands, and so the gap, were made self-consistent with spin–orbit coupling, with no atom moved.", "The crystal has an inversion, which with time reversal keeps every level twofold, so no band's spins are split.", "Coordinates of k are in the reciprocal axes of the conventional cell.", "The remaining notes are on the crystal's structure and ground state.", "The gap of a halide in r²SCAN+rVV10 is typically 25 to 35% too narrow, by our tests.", "With spin–orbit coupling a gap in r²SCAN+rVV10 is usually too narrow, so it needn't be nearer the real one than the gap without."], "caution": "The crystal's structure or ground state is in some doubt; see the notes after the results.", "values": {"r²SCAN_gap_without_the_coupling_eV": 2.57, "r²SCAN_gap_with_the_coupling_eV": 2.43, "valence_top_at": "Γ", "conduction_bottom_at": "zone-boundary point k = (0.5, 0, 0)", "valence_spin_splitting_meV": 0, "valence_spin_splitting_coefficient_α_eV_Å": 0, "conduction_spin_splitting_meV": 0, "conduction_spin_splitting_coefficient_α_eV_Å": 0}, "structure": {"cell": {"a": 7.273, "b": 18.591, "c": 8.446, "beta": 105.59}, "sites": [["Cs", "4e", 0.1861, 0.132, 0.2914], ["In", "4e", 0.188, 0.6273, 0.7957], ["I", "4e", 0.1971, 0.1555, 0.7935], ["I", "4e", 0.276, 0.5482, 0.0803], ["I", "4e", 0.2752, 0.5466, 0.5569], ["I", "4e", 0.3594, 0.7418, 0.3563]], "relaxed_in": "r²SCAN+rVV10", "starting_structure": "a measured one from the Crystallography Open Database"}, "ground_state": {"method": "r²SCAN+rVV10", "program": "dft", "energy_above_hull_meV_per_atom": 0, "magnetic_order": "none"}, "notes_on_the_results": {"notes": ["Without the coupling, neither edge is a threefold level that lies clear of the other bands, so no split-off energy is given.", "The remaining notes are on the crystal's structure and ground state.", "The ground state's band edges weren't searched for again with spin–orbit coupling, so its gap with that may be too wide."]}, "run_times": {"this_property": ["r²SCAN single point (24 atoms, 10 k-points): 27 s on 4 vCPUs (AMD EPYC).", "r²SCAN single point (24 atoms, 40 k-points): 23 s on 16 vCPUs (AMD EPYC).", "r²SCAN single point with band energies, 2 runs (24 atoms, 10 k-points): 32 s (bands at 30 k-points) and 44 s (bands at 42 k-points) on 16 vCPUs (AMD EPYC).", "r²SCAN+SOC single point with band energies (24 atoms, 10 k-points, with a search for the band edges over many further k-points): 57 s on 16 vCPUs (AMD EPYC).", "Together these used 43 vCPU-minutes."]}}